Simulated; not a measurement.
{"formula": "Ga2Si2O7", "space_group": "C2/m", "property": "elastic stiffness", "method": {"name": "r²SCAN, from the stresses under strains of about 1% with the atoms relaxed, at 0 K", "program": "dft", "known_error": "In our tests of r²SCAN on semiconductors and insulators without moments, the bulk modulus was typically 6% from the measured one (167 crystals), and the shear modulus 4%, mostly too high (57)."}, "notes": ["The constants are the independent ones, in Voigt's notation, with x along a and y in the plane of a and b.", "The remaining notes are on the crystal's structure and ground state.", "The gap in r²SCAN is typically 20 to 30% too narrow, by our tests."], "structure": {"cell": {"a": 6.279, "b": 8.074, "c": 4.669, "beta": 105.13}, "sites": [["Ga", "4g", 0, 0.3111, 0], ["Si", "4i", 0.2248, 0, 0.4043], ["O", "2c", 0, 0, 0.5], ["O", "4i", 0.4077, 0, 0.7284], ["O", "8j", 0.2305, 0.1667, 0.2092]], "relaxed_in": "r²SCAN", "starting_structure": "a calculated one from the Alexandria database"}, "values": {"bulk_modulus_GPa": null, "shear_modulus_GPa": null, "young_modulus_GPa": null, "poisson_ratio": null, "elastically_stable": false, "density_g_per_cm3": 4.47}, "ground_state": {"method": "r²SCAN", "program": "dft", "energy_above_hull_meV_per_atom": 60, "magnetic_order": "none"}, "notes_on_the_results": {"notes": ["The crystal is mechanically unstable, and has no moduli: a strain in the proportions ε₄ = 0.4, ε₆ = 1 lowers its energy.", "The remaining notes are on the crystal's structure and ground state.", "Another structure of this formula, one from Alexandria in space group P2_1/c, lies 28 meV per atom below the crystal."]}, "run_times": {"this_property": ["r²SCAN relaxation in a fixed cell for the elastic constants, 9 runs (11 atoms, 160 k-points): from 6 s (4 steps) to 16 s (6 steps) on 16 vCPUs (AMD EPYC), summing to 96 s."]}}